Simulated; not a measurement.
{"formula": "Y2PdGe6", "space_group": "Amm2", "property": "Bader charges", "method": {"name": "r²SCAN, with Bader's analysis of the density", "program": "our DFT code", "known_error": "In our tests on over 100 crystals, our DFT code's and VASP's mean charges of an element differed by 0.01 e in the median, and by about 0.3 e at most, in perchlorates, where our DFT code's match a calculation with all the electrons."}, "notes": ["Sites are numbered by element in the order of the structure's list, and are given only where an element's atoms differ by 0.05 e or more.", "A Bader charge is not an oxidation state: in a salt it's usually smaller, and in an alloy it also counts how the atoms share the space.", "Our own script averages the atoms' charges, and gives any maximum of the density on a bond between two like atoms of a non-metal or metalloid to those atoms.", "Electrons between the atoms, as in an electride, count as an atom's unless the density has a maximum there."], "caution": "The crystal's structure or ground state is in some doubt; see the notes after the results.", "values": {"mean_charges_e": {"Y": 1.68, "Pd": -0.98, "Ge": -0.4}, "charges_of_unlike_sites_e": {"Y1": 1.73, "Y2": 1.62, "Ge1": -0.02, "Ge2": -0.29, "Ge3": 0.03, "Ge4": -0.3, "Ge5": -0.87, "Ge6": -0.92}, "mean_basin_volumes_Å3": {"Y": 15.8, "Pd": 20.0, "Ge": 21.4}}, "structure": {"cell": {"a": 4.091, "b": 4.019, "c": 21.913}, "sites": [["Y", "2a", 0, 0, 0], ["Y", "2a", 0, 0, 0.3364], ["Pd", "2b", 0.5, 0, 0.5577], ["Ge", "2a", 0, 0, 0.6218], ["Ge", "2a", 0, 0, 0.7343], ["Ge", "2b", 0.5, 0, 0.123], ["Ge", "2b", 0.5, 0, 0.2359], ["Ge", "2b", 0.5, 0, 0.4476], ["Ge", "2b", 0.5, 0, 0.8779]], "relaxed_in": "r²SCAN", "starting_structure": "a calculated one from the Materials Project"}, "ground_state": {"method": "r²SCAN", "program": "our DFT code", "energy_above_hull_meV_per_atom": 85, "magnetic_order": "none"}, "notes_on_the_results": {"notes": ["The remaining notes are on the crystal's structure and ground state.", "The crystal lies 85 meV per atom above another structure of this formula, one built by analogy with a form of Dy₂PdGe₆, in space group Cmce."]}, "run_times": {"this_property": ["Our DFT code, r²SCAN single point with Bader charges (9 atoms, 560 k-points): 69 s on 4 vCPUs (Intel Xeon)."]}}